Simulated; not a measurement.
{"material": "Zr₅Ge₃ on InP(001)", "family": "metallic compounds on III–V and II–VI semiconductors", "design": {"semiconductor": "InP", "face": "(001)", "contact": "Zr5Ge3"}, "name": "Zr₅Ge₃ on InP(001)", "semiconductor": "InP", "semiconductor_face": "(001)", "contact": "Zr5Ge3", "contact_structure": "Mn₅Si₃ type", "contact_space_group": "P6_3/mcm", "spin": "none, so any magnetic order is left out", "terminating_element": null, "segregated_element": null, "method": "Periodic cells of alternating semiconductor and contact, each with two interfaces and its own orientation of the contact, which takes the strain. The learned potential PET-MAD chose each cell's endings and arrangement. Our DFT code then relaxed all but the semiconductor's middle in r²SCAN (PAW, 480 eV). A barrier joins r²SCAN's Fermi level to the bulk's HSE06 band edges through the electrostatic potential in that middle, with spin–orbit coupling in the valence edge. It and the interface energy are means of the cell's two interfaces. The interface energy is against the bulk semiconductor and the strained contact, whose strain energy is the learned potential's, at the chemical potentials given, which are in the middle of any range that is left free, and against the pure element for any added atoms. That with no reservoir has each cell at the potentials that favour it least, of those that the two crystals allow. A relaxation has settled once its forces are under 0.12 eV/Å and the next step promises under 0.03 eV, or once they are under 0.35 eV/Å and two steps have gained under 0.03 eV.", "check_against_measurements": {"summary": "This method failed its comparison with measurements on such contacts. Against 47 published barriers of cleanly laid contacts on III–V crystals, nearly all pure metals and two on an antimony-covered face, it was 0.30 eV off (root mean square), and 0.19 eV too low on average. The difference between two contacts on one crystal was 0.22 eV off, which is worse than the 0.17 eV of predicting none, though the difference between two semiconductors under one metal did beat that. These compounds, the ordered alloys and interface energies are unchecked. So these values are this method's, and aren't known to be a real contact's.", "properties": {}}, "notes": ["every interface is clean and at 0 K; the search lets the outer 3 to 4 Å of each crystal mix, which for a reactive metal can take up most or all of the contact, as that may be only 11 Å thick", "the search is short and can miss the lowest arrangement, and the barriers have no image lowering or band bending", "the k-mesh is shifted to leave out the zone's centre, so states at a band's very edge aren't sampled; a negative barrier means that the Fermi level lies in the band, and its size is rough", "VASP supplied the band edges' small steps from the k-mesh to the true extrema, and the spin–orbit shift"], "caution": "Some of these results are doubtful; see the notes after them.", "electron_barrier_eV": 0.44, "hole_barrier_eV": 0.9, "hse06_band_gap_eV": 1.34, "interface_energy_J_per_m2": -0.34, "interface_energy_with_no_reservoir_J_per_m2": 0.47, "values_are": "means over the cells", "cells_without_a_result": 0, "barrier_standard_error_eV": 0.11, "barrier_standard_error_is": "from the difference between a cell's two interfaces", "chemical_potentials_against_the_elements_eV": {"In": -0.38, "P": -0.38, "Zr": -0.71, "Ge": -1.18}, "cells": [{"contact_face": "(10-11)", "contact_strains_percent": [3.3, -7.0], "area_angstrom2": 69.7, "formula": "Ge17In32P38Zr35", "electron_barrier_eV": 0.35, "hole_barrier_eV": 0.99, "interface_energy_J_per_m2": -0.38, "rough_electron_barriers_at_the_semiconductors_upper_and_lower_faces_from_the_field_in_its_middle_eV": [0.29, 0.41], "k_mesh": [4, 4, 1], "largest_force_eV_per_angstrom": 0.108, "relaxation_settled": true, "thickest_mixed_layer_angstrom": 2.4, "contact_atoms": 52, "contact_atoms_over_3.6_angstrom_from_the_semiconductors": 27, "structure_from_the_learned_potential": {"lattice_angstrom": [[-8.349, 0.0, 0.0], [-4.174, -8.349, 0.0], [2.502, -0.629, 39.891]], "species": ["Zr", "Zr", "Ge", "Zr", "P", "Zr", "Ge", "Zr", "Zr", "Zr", "P", "P", "P", "Zr", "P", "In", "In", "In", "In", "P", "P", "P", "P", "In", "In", "In", "In", "P", "P", "P", "P", "In", "In", "In", "In", "P", "P", "P", "P", "In", "In", "In", "In", "P", "P", "P", "P", "In", "In", "In", "In", "P", "P", "P", "P", "In", "In", "In", "In", "P", "P", "P", "P", "In", "In", "In", "In", "P", "P", "P", "P", "In", "In", "In", "In", "P", "P", "Zr", "P", "Zr", "P", "P", "Zr", "Zr", "Zr", "Ge", "Zr", "Ge", "Zr", "Ge", "Zr", "Zr", "Ge", "Zr", "Ge", "Zr", "Zr", "Ge", "Zr", "Zr", "Ge", "Zr", "Ge", "Zr", "Zr", "Ge", "Zr", "Zr", "Ge", "Zr", "Ge", "Zr", "Zr", "Ge", "Zr", "Zr", "Ge", "Zr", "Ge", "Zr", "Zr", "Ge"], "cartesian_positions_angstrom": [[-10.982, -5.773, -15.329], [-4.778, -1.507, -15.309], [-8.398, -4.984, -14.835], [-1.736, -2.814, -14.506], [-2.558, -0.185, -14.427], [-8.046, -0.372, -14.008], [-4.155, -3.857, -13.639], [-5.662, -6.227, -13.503], [-8.892, -7.38, -13.294], [-6.994, -3.369, -13.08], [-5.764, -1.224, -12.84], [-11.384, -6.57, -12.823], [-9.085, -2.03, -12.184], [-10.002, -4.455, -11.982], [-7.646, -5.659, -11.842], [-5.432, -1.996, -10.336], [-2.619, -1.921, -10.292], [-11.479, -6.5, -10.146], [-5.914, -6.237, -10.031], [-10.412, -4.249, -9.126], [-6.305, -0.078, -8.863], [-6.208, -4.007, -8.873], [-2.137, -0.012, -8.706], [-0.004, -0.105, -7.309], [-4.253, 0.062, -7.319], [-8.367, -4.171, -7.514], [-4.128, -4.154, -7.404], [-4.157, -6.272, -5.936], [-8.357, -6.191, -5.917], [-8.363, -2.181, -5.889], [-4.164, -2.077, -5.903], [-6.262, -2.087, -4.428], [-2.087, -2.087, -4.428], [-6.262, -6.262, -4.428], [-10.436, -6.262, -4.428], [-10.436, -8.349, -2.952], [-6.262, -8.349, -2.952], [-6.262, -4.174, -2.952], [-2.087, -4.174, -2.952], [-4.174, -4.174, -1.476], [-8.349, -4.174, -1.476], [0.0, 0.0, -1.476], [-4.174, 0.0, -1.476], [-4.174, -2.087, 0.0], [-8.349, -2.087, 0.0], [-4.174, -6.262, 0.0], [-8.349, -6.262, 0.0], [-10.436, -6.262, 1.476], [-6.262, -6.262, 1.476], [-6.262, -2.087, 1.476], [-2.087, -2.087, 1.476], [-2.087, -4.174, 2.952], [-6.262, -4.174, 2.952], [-10.436, -8.349, 2.952], [-6.262, -8.349, 2.952], [-4.174, 0.0, 4.428], [0.0, 0.0, 4.428], [-4.174, -4.174, 4.428], [-8.349, -4.174, 4.428], [-8.32, -6.278, 5.933], [-4.188, -6.287, 5.936], [-4.175, -2.069, 5.885], [-8.344, -2.071, 5.902], [-2.092, -1.995, 7.347], [-6.249, -2.087, 7.349], [-10.424, -6.326, 7.381], [-6.256, -6.302, 7.458], [-2.22, -4.161, 8.688], [-6.302, -4.19, 8.876], [-6.123, -0.045, 8.933], [-6.205, -8.317, 9.069], [-8.506, -3.506, 9.968], [-8.158, -0.762, 10.24], [-4.187, -3.643, 10.238], [-4.124, -0.79, 10.386], [-4.51, -5.609, 11.924], [-9.706, -4.198, 12.206], [-5.739, -7.862, 12.409], [-8.371, -7.552, 12.488], [-7.294, -5.112, 12.563], [-7.473, -0.188, 13.137], [-6.064, -2.999, 13.212], [-10.562, -6.343, 13.371], [-8.557, -2.352, 13.504], [-3.496, -3.502, 13.616], [-5.013, -5.829, 14.348], [-5.286, -0.949, 14.421], [-2.408, -1.134, 14.646], [-7.473, -6.843, 14.922], [-9.084, -4.654, 15.107], [-4.283, -8.221, 15.697], [-6.51, -3.839, 15.707], [-9.972, -7.419, 16.348], [-3.25, -5.159, 16.291], [-4.246, -2.65, 16.714], [-9.675, -2.687, 16.793], [-3.28, -0.128, 17.191], [-5.796, -6.25, 17.204], [-8.45, -5.498, 17.884], [-6.435, -1.486, 17.96], [-0.749, -0.742, 18.556], [-11.643, -6.853, 18.598], [-2.332, -4.323, 19.007], [-5.241, -4.317, 18.999], [-3.304, -1.787, 19.4], [-9.105, -7.892, 19.474], [-6.446, -7.146, 20.073], [-8.482, -3.141, 20.178], [-5.824, -2.39, 20.784], [-7.449, -0.152, 20.856], [-4.247, -5.957, 21.238], [-9.683, -5.964, 21.252], [-3.292, -3.43, 21.66], [-1.649, -1.201, 21.687], [-4.302, -0.455, 22.314], [-6.486, -4.785, 22.358], [-9.132, -4.027, 23.02], [-7.477, -1.809, 23.074], [-10.667, -7.622, 23.504], [-5.227, -7.608, 23.437], [-3.294, -5.112, 23.961], [-4.984, -2.895, 23.964]]}, "structure_relaxed_in_r2scan": {"lattice_angstrom": [[-8.349, 0.0, 0.0], [-4.174, -8.349, 0.0], [2.526, -0.615, 39.845]], "species": ["Zr", "Zr", "Ge", "Zr", "P", "Zr", "Ge", "Zr", "Zr", "Zr", "P", "P", "P", "Zr", "P", "In", "In", "In", "In", "P", "P", "P", "P", "In", "In", "In", "In", "P", "P", "P", "P", "In", "In", "In", "In", "P", "P", "P", "P", "In", "In", "In", "In", "P", "P", "P", "P", "In", "In", "In", "In", "P", "P", "P", "P", "In", "In", "In", "In", "P", "P", "P", "P", "In", "In", "In", "In", "P", "P", "P", "P", "In", "In", "In", "In", "P", "P", "Zr", "P", "Zr", "P", "P", "Zr", "Zr", "Zr", "Ge", "Zr", "Ge", "Zr", "Ge", "Zr", "Zr", "Ge", "Zr", "Ge", "Zr", "Zr", "Ge", "Zr", "Zr", "Ge", "Zr", "Ge", "Zr", "Zr", "Ge", "Zr", "Zr", "Ge", "Zr", "Ge", "Zr", "Zr", "Ge", "Zr", "Zr", "Ge", "Zr", "Ge", "Zr", "Zr", "Ge"], "cartesian_positions_angstrom": [[-11.01, -5.765, -15.333], [-4.793, -1.513, -15.274], [-8.424, -4.998, -14.814], [-1.765, -2.816, -14.509], [-2.591, -0.211, -14.425], [-8.086, -0.379, -14.001], [-4.218, -3.854, -13.656], [-5.695, -6.248, -13.546], [-8.922, -7.386, -13.303], [-7.024, -3.364, -13.117], [-5.808, -1.22, -12.792], [-11.444, -6.58, -12.846], [-9.097, -2.019, -12.173], [-10.013, -4.492, -12.057], [-7.655, -5.647, -11.896], [-5.393, -2.009, -10.33], [-2.578, -1.947, -10.268], [-11.413, -6.483, -10.13], [-5.88, -6.247, -10.077], [-10.393, -4.239, -9.066], [-6.293, -0.094, -8.839], [-6.19, -4.028, -8.885], [-2.127, 0.001, -8.707], [-0.0, -0.1, -7.314], [-4.241, 0.073, -7.32], [-8.341, -4.156, -7.512], [-4.11, -4.152, -7.408], [-4.157, -6.267, -5.926], [-8.35, -6.183, -5.903], [-8.359, -2.167, -5.877], [-4.168, -2.074, -5.899], [-6.262, -2.087, -4.428], [-2.087, -2.087, -4.428], [-6.262, -6.262, -4.428], [-10.436, -6.262, -4.428], [-10.436, -8.349, -2.952], [-6.262, -8.349, -2.952], [-6.262, -4.174, -2.952], [-2.087, -4.174, -2.952], [-4.174, -4.174, -1.476], [-8.349, -4.174, -1.476], [0.0, 0.0, -1.476], [-4.174, 0.0, -1.476], [-4.174, -2.087, 0.0], [-8.349, -2.087, 0.0], [-4.174, -6.262, 0.0], [-8.349, -6.262, 0.0], [-10.436, -6.262, 1.476], [-6.262, -6.262, 1.476], [-6.262, -2.087, 1.476], [-2.087, -2.087, 1.476], [-2.087, -4.174, 2.952], [-6.262, -4.174, 2.952], [-10.436, -8.349, 2.952], [-6.262, -8.349, 2.952], [-4.174, 0.0, 4.428], [0.0, 0.0, 4.428], [-4.174, -4.174, 4.428], [-8.349, -4.174, 4.428], [-8.331, -6.271, 5.921], [-4.201, -6.278, 5.931], [-4.197, -2.071, 5.878], [-8.359, -2.073, 5.898], [-2.116, -2.002, 7.344], [-6.27, -2.089, 7.368], [-10.433, -6.308, 7.377], [-6.276, -6.293, 7.467], [-2.225, -4.148, 8.697], [-6.325, -4.182, 8.892], [-6.143, -0.03, 8.911], [-6.214, -8.333, 9.023], [-8.527, -3.482, 10.016], [-8.175, -0.707, 10.249], [-4.208, -3.615, 10.257], [-4.136, -0.781, 10.372], [-4.472, -5.602, 11.945], [-9.676, -4.181, 12.248], [-5.695, -7.864, 12.442], [-8.346, -7.56, 12.478], [-7.289, -5.123, 12.621], [-7.462, -0.209, 13.212], [-6.026, -2.992, 13.212], [-10.527, -6.362, 13.352], [-8.523, -2.37, 13.603], [-3.446, -3.528, 13.743], [-4.976, -5.84, 14.355], [-5.249, -0.965, 14.439], [-2.369, -1.137, 14.684], [-7.424, -6.872, 14.91], [-9.075, -4.686, 15.122], [-4.281, -8.21, 15.724], [-6.497, -3.874, 15.702], [-9.957, -7.409, 16.342], [-3.252, -5.158, 16.314], [-4.246, -2.641, 16.698], [-9.673, -2.704, 16.809], [-3.283, -0.123, 17.194], [-5.793, -6.271, 17.25], [-8.435, -5.514, 17.909], [-6.436, -1.48, 17.932], [-0.747, -0.737, 18.553], [-11.636, -6.854, 18.597], [-2.327, -4.332, 19.025], [-5.222, -4.299, 18.972], [-3.296, -1.79, 19.394], [-9.113, -7.917, 19.473], [-6.46, -7.167, 20.089], [-8.476, -3.12, 20.152], [-5.824, -2.37, 20.758], [-7.463, -0.149, 20.848], [-4.258, -5.96, 21.224], [-9.699, -5.99, 21.256], [-3.305, -3.427, 21.638], [-1.653, -1.21, 21.688], [-4.308, -0.479, 22.33], [-6.493, -4.764, 22.321], [-9.14, -4.015, 22.975], [-7.475, -1.816, 23.061], [-10.657, -7.647, 23.496], [-5.21, -7.61, 23.423], [-3.292, -5.123, 23.895], [-4.98, -2.901, 23.954]]}}, {"contact_face": "(11-21)", "contact_strains_percent": [-4.6, -5.7], "area_angstrom2": 87.1, "formula": "Ge18In40P47Zr39", "electron_barrier_eV": 0.53, "hole_barrier_eV": 0.81, "interface_energy_J_per_m2": -0.31, "rough_electron_barriers_at_the_semiconductors_upper_and_lower_faces_from_the_field_in_its_middle_eV": [0.74, 0.32], "k_mesh": [4, 4, 1], "largest_force_eV_per_angstrom": 0.118, "relaxation_settled": true, "thickest_mixed_layer_angstrom": 2.8, "contact_atoms": 57, "contact_atoms_over_3.6_angstrom_from_the_semiconductors": 25, "structure_from_the_learned_potential": {"lattice_angstrom": [[4.174, 8.349, 0.0], [-8.349, 4.174, 0.0], [-3.235, 2.7, 37.344]], "species": ["Ge", "Ge", "Ge", "Zr", "Zr", "Ge", "Ge", "Ge", "Zr", "P", "Zr", "Zr", "Zr", "Zr", "Zr", "Zr", "Zr", "P", "P", "P", "P", "P", "In", "In", "Zr", "In", "In", "In", "P", "P", "P", "P", "P", "In", "In", "In", "In", "In", "P", "P", "P", "P", "P", "In", "In", "In", "In", "In", "P", "P", "P", "P", "P", "In", "In", "In", "In", "In", "P", "P", "P", "P", "P", "In", "In", "In", "In", "In", "P", "P", "P", "P", "P", "In", "In", "In", "In", "In", "P", "P", "P", "P", "P", "In", "In", "In", "In", "In", "P", "P", "P", "P", "P", "In", "In", "In", "In", "In", "P", "P", "P", "P", "P", "Zr", "Zr", "Zr", "P", "Zr", "Zr", "Zr", "Zr", "Zr", "Ge", "Ge", "Ge", "Zr", "Zr", "Ge", "Ge", "Ge", "Zr", "Zr", "Zr", "Zr", "Zr", "Zr", "Zr", "Zr", "Ge", "Ge", "Ge", "Zr", "Zr", "Ge", "Ge", "Ge", "Zr", "Zr", "Zr", "Zr", "Zr", "Zr", "Zr", "Zr"], "cartesian_positions_angstrom": [[-1.059, 0.832, -15.607], [-1.882, 7.485, -15.586], [1.546, 5.504, -15.258], [-4.214, 8.764, -15.241], [0.021, 3.244, -15.178], [-5.749, 6.525, -15.115], [-2.314, 4.728, -14.994], [-3.175, 11.328, -15.002], [-4.839, 3.846, -15.115], [0.707, 8.254, -13.519], [-2.637, 2.311, -13.535], [2.939, 7.06, -13.413], [-1.546, 9.49, -13.48], [-0.438, 5.964, -13.32], [-7.224, 5.11, -13.208], [-3.762, 6.298, -13.177], [-6.294, 8.202, -12.731], [-3.892, 8.953, -12.59], [-0.387, 3.188, -12.503], [-4.881, 3.734, -12.572], [-0.049, 10.329, -11.322], [-4.231, 12.146, -11.278], [-1.435, 7.558, -11.04], [-2.55, 4.834, -10.946], [-1.633, 1.665, -10.599], [1.592, 6.371, -10.597], [-5.611, 6.131, -10.535], [-2.397, 10.781, -9.975], [2.094, 4.18, -9.168], [1.933, 8.23, -8.819], [-2.168, 8.514, -8.815], [-2.016, 3.603, -8.826], [-6.149, 4.499, -8.633], [-0.08, 8.356, -7.321], [-4.055, 4.131, -7.294], [-4.32, 8.352, -7.463], [-0.085, 0.039, -7.365], [0.108, 4.157, -7.511], [-4.176, 2.066, -5.846], [-4.15, 6.294, -5.925], [-4.177, 10.428, -5.941], [-0.003, 2.132, -5.911], [-0.014, 6.203, -5.945], [2.087, 6.262, -4.428], [-2.087, 2.087, -4.428], [-2.087, 6.262, -4.428], [-2.087, 10.436, -4.428], [-6.262, 6.262, -4.428], [2.087, 8.349, -2.952], [-2.087, 4.174, -2.952], [-2.087, 8.349, -2.952], [-6.262, 4.174, -2.952], [2.087, 4.174, -2.952], [-4.174, 8.349, -1.476], [0.0, 0.0, -1.476], [0.0, 4.174, -1.476], [0.0, 8.349, -1.476], [-4.174, 4.174, -1.476], [-4.174, 10.436, 0.0], [0.0, 2.087, 0.0], [0.0, 6.262, 0.0], [-4.174, 2.087, 0.0], [-4.174, 6.262, 0.0], [-2.087, 6.262, 1.476], [-2.087, 10.436, 1.476], [-6.262, 6.262, 1.476], [2.087, 6.262, 1.476], [-2.087, 2.087, 1.476], [-2.087, 8.349, 2.952], [-6.262, 4.174, 2.952], [2.087, 4.174, 2.952], [2.087, 8.349, 2.952], [-2.087, 4.174, 2.952], [0.0, 4.174, 4.428], [0.0, 8.349, 4.428], [-4.174, 4.174, 4.428], [-4.174, 8.349, 4.428], [0.0, 0.0, 4.428], [-0.004, 6.253, 5.925], [-4.151, 2.099, 5.901], [-4.175, 6.248, 5.909], [-4.212, 10.448, 5.889], [0.019, 2.081, 5.898], [-6.256, 6.186, 7.395], [2.078, 6.285, 7.432], [-2.051, 2.124, 7.389], [-2.097, 6.207, 7.406], [-2.111, 10.477, 7.314], [-2.026, 8.38, 8.736], [2.054, 4.114, 8.814], [2.154, 8.409, 8.878], [-6.251, 4.114, 8.938], [-2.152, 4.162, 8.965], [-4.101, 8.358, 10.169], [0.032, 8.987, 10.207], [0.0, 4.104, 10.407], [0.021, 0.201, 10.484], [-4.256, 3.814, 10.576], [-5.072, 10.299, 11.522], [-0.303, 6.99, 11.902], [-2.4, 6.527, 12.075], [-5.697, 7.147, 12.528], [-2.028, 1.492, 12.584], [0.275, 2.355, 12.833], [1.404, 5.349, 13.114], [-2.461, 4.057, 13.148], [-2.432, 10.678, 13.241], [-0.209, 9.547, 13.286], [-3.715, 8.527, 13.355], [-5.592, 4.606, 13.438], [3.673, 7.705, 13.487], [-1.212, 6.779, 14.436], [1.296, 7.604, 14.873], [-3.698, 5.937, 14.896], [-0.332, 4.154, 14.927], [-6.084, 7.357, 15.231], [-1.805, 1.826, 15.259], [-7.563, 5.07, 15.326], [-4.137, 3.091, 15.552], [-4.981, 9.757, 15.618], [-2.502, 10.708, 16.049], [-5.337, 5.214, 16.944], [3.053, 8.014, 16.941], [0.86, 5.61, 16.948], [-3.184, 7.626, 16.941], [-0.118, 8.665, 16.923], [-2.154, 4.593, 16.954], [0.24, 2.468, 17.737], [-2.301, 1.859, 18.165], [-5.713, 7.684, 18.159], [-7.222, 3.992, 18.537], [-4.617, 3.171, 18.618], [-4.644, 10.123, 18.622], [-2.038, 9.302, 18.709], [-3.506, 5.622, 19.112], [1.332, 7.244, 19.092], [-1.154, 6.636, 19.683], [0.133, 9.442, 20.358], [-3.858, 8.105, 20.356], [-5.971, 5.64, 20.306], [-1.871, 3.544, 20.296], [1.277, 4.603, 20.289], [-0.864, 0.369, 20.286], [-2.582, 10.916, 21.157]]}, "structure_relaxed_in_r2scan": {"lattice_angstrom": [[4.174, 8.349, 0.0], [-8.349, 4.174, 0.0], [-3.227, 2.711, 37.319]], "species": ["Ge", "Ge", "Ge", "Zr", "Zr", "Ge", "Ge", "Ge", "Zr", "P", "Zr", "Zr", "Zr", "Zr", "Zr", "Zr", "Zr", "P", "P", "P", "P", "P", "In", "In", "Zr", "In", "In", "In", "P", "P", "P", "P", "P", "In", "In", "In", "In", "In", "P", "P", "P", "P", "P", "In", "In", "In", "In", "In", "P", "P", "P", "P", "P", "In", "In", "In", "In", "In", "P", "P", "P", "P", "P", "In", "In", "In", "In", "In", "P", "P", "P", "P", "P", "In", "In", "In", "In", "In", "P", "P", "P", "P", "P", "In", "In", "In", "In", "In", "P", "P", "P", "P", "P", "In", "In", "In", "In", "In", "P", "P", "P", "P", "P", "Zr", "Zr", "Zr", "P", "Zr", "Zr", "Zr", "Zr", "Zr", "Ge", "Ge", "Ge", "Zr", "Zr", "Ge", "Ge", "Ge", "Zr", "Zr", "Zr", "Zr", "Zr", "Zr", "Zr", "Zr", "Ge", "Ge", "Ge", "Zr", "Zr", "Ge", "Ge", "Ge", "Zr", "Zr", "Zr", "Zr", "Zr", "Zr", "Zr", "Zr"], "cartesian_positions_angstrom": [[-1.057, 0.815, -15.574], [-1.879, 7.469, -15.556], [1.548, 5.493, -15.24], [-4.205, 8.766, -15.215], [0.011, 3.235, -15.152], [-5.749, 6.526, -15.135], [-2.314, 4.73, -14.988], [-3.182, 11.341, -15.005], [-4.849, 3.868, -15.131], [0.699, 8.256, -13.475], [-2.664, 2.32, -13.534], [2.924, 7.051, -13.408], [-1.546, 9.482, -13.49], [-0.409, 5.945, -13.278], [-7.226, 5.109, -13.194], [-3.781, 6.262, -13.172], [-6.303, 8.206, -12.65], [-3.886, 8.957, -12.558], [-0.393, 3.182, -12.499], [-4.885, 3.76, -12.579], [-0.098, 10.327, -11.3], [-4.251, 12.139, -11.277], [-1.445, 7.584, -11.048], [-2.51, 4.886, -10.919], [-1.65, 1.684, -10.628], [1.564, 6.379, -10.58], [-5.498, 6.107, -10.522], [-2.423, 10.785, -9.947], [2.082, 4.167, -9.229], [1.96, 8.248, -8.821], [-2.165, 8.516, -8.815], [-2.029, 3.594, -8.834], [-6.163, 4.509, -8.628], [-0.066, 8.368, -7.336], [-4.067, 4.126, -7.296], [-4.333, 8.343, -7.493], [-0.086, 0.04, -7.343], [0.107, 4.158, -7.536], [-4.176, 2.065, -5.843], [-4.154, 6.294, -5.929], [-4.182, 10.413, -5.942], [-0.001, 2.141, -5.909], [-0.009, 6.21, -5.953], [2.087, 6.262, -4.428], [-2.087, 2.087, -4.428], [-2.087, 6.262, -4.428], [-2.087, 10.436, -4.428], [-6.262, 6.262, -4.428], [2.087, 8.349, -2.952], [-2.087, 4.174, -2.952], [-2.087, 8.349, -2.952], [-6.262, 4.174, -2.952], [2.087, 4.174, -2.952], [-4.174, 8.349, -1.476], [0.0, 0.0, -1.476], [0.0, 4.174, -1.476], [0.0, 8.349, -1.476], [-4.174, 4.174, -1.476], [-4.174, 10.436, 0.0], [0.0, 2.087, 0.0], [0.0, 6.262, 0.0], [-4.174, 2.087, 0.0], [-4.174, 6.262, 0.0], [-2.087, 6.262, 1.476], [-2.087, 10.436, 1.476], [-6.262, 6.262, 1.476], [2.087, 6.262, 1.476], [-2.087, 2.087, 1.476], [-2.087, 8.349, 2.952], [-6.262, 4.174, 2.952], [2.087, 4.174, 2.952], [2.087, 8.349, 2.952], [-2.087, 4.174, 2.952], [0.0, 4.174, 4.428], [0.0, 8.349, 4.428], [-4.174, 4.174, 4.428], [-4.174, 8.349, 4.428], [0.0, 0.0, 4.428], [-0.002, 6.251, 5.923], [-4.164, 2.092, 5.9], [-4.169, 6.248, 5.898], [-4.215, 10.446, 5.888], [0.017, 2.079, 5.896], [-6.245, 6.177, 7.386], [2.078, 6.28, 7.43], [-2.06, 2.103, 7.384], [-2.098, 6.195, 7.403], [-2.124, 10.468, 7.326], [-2.049, 8.361, 8.749], [2.062, 4.106, 8.806], [2.141, 8.391, 8.891], [-6.234, 4.11, 8.938], [-2.166, 4.141, 8.956], [-4.123, 8.325, 10.19], [0.009, 9.009, 10.183], [-0.017, 4.019, 10.361], [0.049, 0.275, 10.464], [-4.249, 3.734, 10.59], [-5.073, 10.293, 11.537], [-0.287, 7.055, 11.952], [-2.38, 6.567, 12.082], [-5.675, 7.162, 12.531], [-2.021, 1.528, 12.599], [0.28, 2.371, 12.817], [1.39, 5.346, 13.094], [-2.45, 4.092, 13.154], [-2.434, 10.7, 13.218], [-0.201, 9.575, 13.248], [-3.704, 8.534, 13.395], [-5.592, 4.618, 13.438], [3.675, 7.723, 13.469], [-1.181, 6.76, 14.449], [1.319, 7.605, 14.88], [-3.687, 5.937, 14.911], [-0.322, 4.163, 14.926], [-6.084, 7.359, 15.232], [-1.782, 1.837, 15.273], [-7.559, 5.076, 15.332], [-4.131, 3.102, 15.532], [-4.982, 9.767, 15.621], [-2.496, 10.706, 16.02], [-5.353, 5.209, 16.942], [3.088, 8.024, 16.937], [0.869, 5.613, 16.94], [-3.218, 7.65, 16.908], [-0.095, 8.718, 16.883], [-2.146, 4.592, 16.949], [0.253, 2.469, 17.787], [-2.289, 1.861, 18.166], [-5.703, 7.686, 18.165], [-7.214, 3.989, 18.574], [-4.612, 3.175, 18.6], [-4.642, 10.133, 18.614], [-2.032, 9.308, 18.654], [-3.499, 5.648, 19.084], [1.327, 7.265, 19.073], [-1.152, 6.654, 19.677], [0.104, 9.45, 20.352], [-3.828, 8.133, 20.352], [-5.932, 5.613, 20.301], [-1.877, 3.558, 20.28], [1.288, 4.622, 20.28], [-0.865, 0.336, 20.288], [-2.58, 10.933, 21.197]]}}], "notes_on_the_results": {"notes": ["in cells 1 and 2 the two interfaces together are rich in the semiconductor's anions, as the search could choose among a face's endings and add atoms; a real contact with fewer to draw on could have another barrier", "in all of its cells the two crystals have mixed, so the interface isn't abrupt: the barrier there is that of the mixed layer found, and not of the contact's own crystal and face, and the interface energy includes the heat of that reaction, as far as this thin cell and short search let it go", "the search could add or remove atoms at the chemical potentials given, as if from a reservoir, and the interface energy includes what that gained; had the two crystals been their only source, with pure elements left over, the same cells would give 0.47 J/m², or less if those elements reacted in turn"]}, "run_times": ["structure search with the learned potential PET-MAD, 2 runs (122 to 144 atoms): 476 to 612 s each on 16 vCPUs (Intel Xeon).", "r²SCAN relaxation in our DFT code, 2 runs (122 to 144 atoms): 93 to 192 s each on 16 vCPUs (AMD EPYC, Intel Xeon).", "r²SCAN single point in our DFT code (122 atoms): 793 s on 16 vCPUs (AMD EPYC).", "r²SCAN single point in our DFT code (144 atoms): 307 s on 16 vCPUs (AMD EPYC)."]}